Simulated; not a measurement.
{"formula": "Rb2Mn3O4", "space_group": "C2/c", "property": "relaxed structure and formation energy", "method": {"name": "r²SCAN+U (U = 1.7 eV on Mn)", "program": "dft", "known_error": "On oxides and halides with a U in our tests, it missed measured formation enthalpies by 0.03 eV per atom and volumes by 1% on average. Its competing phases and elements may have used one too. Put on one zero, their energies agreed within 0.13 meV per atom in nine of ten, but about one magnetic run in fifty ended in another state."}, "notes": ["A learned potential took the relaxation's first steps, and DFT finished it. No distortion of lower symmetry was looked for, except any that an order of spins or orbitals brings, so the crystal may be unstable against one.", "The hull is built from a list of measured and predicted phases of these elements, in the same method. Most of those were relaxed by a learned potential and then loosely by DFT, which in a few left the potential's cell as it was.", "The energies of the metals with a U, and of O₂, F₂ and Cl₂, each have a shift that is fitted to measured formation enthalpies.", "A label such as Mn1 counts that element's sites, in the structure's order.", "The formation energy is relative to bcc Rb, Mn's fitted energy and O₂'s fitted energy.", "Our list of phases has no other structure of this formula, so none was compared.", "In our tests on oxides of divalent Mn or Ni, the gap in r²SCAN with a U was mostly too narrow, by up to 1.8 eV.", "r²SCAN+U can choose the wrong magnetic order, or give one to a crystal that really has none."], "caution": "Some of these results are doubtful; see the notes after them.", "values": {"formation_energy_eV_per_atom": -1.792, "energy_above_hull_meV_per_atom": 0, "band_gap_eV": 1.46, "gap_is_direct": false, "least_direct_gap_eV": 1.54, "density_g_per_cm3": 4.47, "volume_Å3_per_atom": 16.51, "magnetic_order": "antiferromagnetic", "kind_of_order_is_decided_in_this_method": true, "net_moment_μB_per_formula_unit": 0.0, "dimensions_of_bonding": 3, "is_polar": false, "nearest_neighbours_Å": {"Mn–O": 2.03, "Rb–O": 2.84}, "neighbours": {"Rb": "6 O at 2.84 to 3.18 Å [2 more O at 3.73 to 3.77 Å]", "Mn1": "4 O (2 at 2.04 and 2 at 2.12 Å) [MnO₄, with angles of 90, 106, 121 and 126°]", "Mn2": "4 O (1 at 2.03, 2 at 2.05 and 1 at 2.09 Å) [MnO₄ tetrahedron, angles 94 to 117°]", "O1": "3 Mn (1 at 2.04, 1 at 2.05 and 1 at 2.12 Å) and 3 Rb (1 at 2.95, 1 at 3.04 and 1 at 3.18 Å)", "O2": "3 Mn (1 at 2.03, 1 at 2.05 and 1 at 2.09 Å) and 3 Rb (1 at 2.84, 1 at 2.87 and 1 at 3.01 Å)"}, "shortest_distances_of_other_pairs_Å": {"Mn–Mn": 2.83, "Rb–Mn": 3.34, "Rb–Rb": 3.37}, "lowest_mixture_of_other_formulas": [{"formula": "Rb2Mn2O3", "space_group": "P2_1/c", "share_of_atoms": 0.778, "formation_energy_eV_per_atom": -1.698, "structure_is_by_analogy": true}, {"formula": "MnO", "space_group": "Fm-3m", "share_of_atoms": 0.222, "formation_energy_eV_per_atom": -1.97, "structure_is_from": "the Materials Project"}], "energy_above_that_mixture_meV_per_atom": -33}, "structure": {"cell": {"a": 15.507, "b": 6.693, "c": 5.851, "beta": 101.83}, "sites": [["Rb", "8f", 0.1156, 0.1251, 0.4953], ["Mn", "4e", 0, 0.5195, 0.25], ["Mn", "8f", 0.1936, 0.3856, 0.0825], ["O", "8f", 0.0614, 0.3297, 0.0419], ["O", "8f", 0.2412, 0.3746, 0.7815]], "relaxed_in": "r²SCAN+U (U = 1.7 eV on Mn)", "before_relaxation": {"source": "a calculated one from the Materials Project", "space_group": "C2/c", "cell": {"a": 15.564, "b": 6.653, "c": 5.979, "beta": 101.93}, "sites": [["Rb", "8f", 0.1162, 0.1249, 0.494], ["Mn", "4e", 0, 0.5221, 0.25], ["Mn", "8f", 0.1931, 0.3856, 0.0929], ["O", "8f", 0.0609, 0.3347, 0.0453], ["O", "8f", 0.2393, 0.3753, 0.7906]]}}, "notes_on_the_results": {"notes": ["Through its 4 O, Mn1 shares edges with 2 Mn, and corners with 4 Mn (Mn–O–Mn 107 to 112°). Through its 4 O, Mn2 shares an edge with 1 Mn, and corners with 6 Mn (Mn–O–Mn 107 to 166°). That count leaves out Rb.", "The relaxed crystal is itself among the listed phases, one from the Materials Project, and the Materials Project or the COD lists a sample in its space group.", "A non-collinear magnetic order, of which none was calculated, is likely to be lower.", "Occupations of the d shells' natural orbitals, out of 1 for each spin, with U = 1.7 eV on Mn: Mn1, majority 1.00, 0.99 × 2, 0.98 × 2 and minority 0.10, 0.09, 0.06 × 2, 0.04; Mn2, majority 1.00, 0.99 × 2, 0.98, 0.97 and minority 0.10, 0.09, 0.08, 0.05 × 2.", "The band gap is indirect, from a point near k = (0.33, 0, −0.49) to Γ. The least direct gap lies at Γ. Here k is in the reciprocal axes of the conventional cell."]}, "run_times": {"relaxation_and_ground_state": ["r²SCAN+U single point (18 atoms, 32 k-points, spin-polarised): 23 s on 4 vCPUs (AMD EPYC).", "r²SCAN+U single point, 27 runs (spin-polarised): from 10 s (18 atoms, 60 k-points, light settings) to 40 s (36 atoms, 72 k-points) on 16 vCPUs (AMD EPYC), summing to 7.7 min.", "r²SCAN+U relaxation, 3 runs (spin-polarised): from 22 s (18 atoms, 60 k-points, 5 steps) to 76 s (36 atoms, 3×3×3 k-mesh, 6 steps) on 16 vCPUs (AMD EPYC), summing to 2.0 min.", "r²SCAN+U single point with band energies, 3 runs (18 atoms, 144 k-points, spin-polarised): from 30 s (bands at 11 k-points) to 51 s (bands at 79 k-points) on 16 vCPUs (AMD EPYC), summing to 1.9 min.", "Together these used 3.1 vCPU-hours."]}}